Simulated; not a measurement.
{"formula": "SrLaIrO6", "space_group": "P-31c", "property": "phonon spectrum", "method": {"name": "harmonic phonons by finite displacements in r²SCAN", "program": "Our DFT code for the forces and phonopy 4.13 for the interpolation, with our own scripts for the force constants and sums", "known_error": "In our tests of r²SCAN, 11 of 136 crystals with a measured structure had an imaginary mode, and in 7 crystals whose lowest mode was at 20i to 73i cm⁻¹, VASP's lay within 9 cm⁻¹ of it."}, "notes": ["The force constants are from frozen waves at 4 distinct wavevectors, on a superlattice that is at least 11 Å across.", "The electrons are smeared by 0.15 eV, which weakens any anomaly that comes from the Fermi surface.", "The zone's boundary is listed only where a wave doubles the cell.", "The k-points can move a metal's low modes far: in our tests a denser mesh raised one by half in one metal, and made a large imaginary one real in another.", "The spectrum is that of this magnetic state, and weak moments that the real metal lacks could hide an instability.", "The dispersion's lines are in the reciprocal axes of the conventional cell, and run from Γ up to the wave that doubles the primitive cell. A point with * is interpolated, which is least sure for the lowest branches, and can make a real mode imaginary.", "A negative frequency is an imaginary one.", "The values leave out spin–orbit coupling.", "The remaining notes are on the crystal's structure and ground state.", "Without a U, r²SCAN can turn an insulating oxide or halide with moments into a metal.", "The magnetic orders were compared without spin–orbit coupling, which is strong on Ir, and can change which is lowest.", "r²SCAN can give a metal moments that are too large, or that the real one lacks, and can choose the wrong order."], "caution": "Some of these results are doubtful; see the notes after them.", "structure": {"cell": {"a": 5.804, "c": 9.587}, "sites": [["Sr", "2b", 0, 0, 0], ["La", "2c", "1/3", "2/3", 0.25], ["Ir", "2d", "2/3", "1/3", 0.25], ["O", "12i", 0.0625, 0.3958, 0.6387]], "relaxed_in": "r²SCAN", "starting_structure": "a calculated one from the Alexandria database"}, "values": {"has_imaginary_modes": true, "most_imaginary_frequency_cm-1": -52, "most_imaginary_at": "Γ", "highest_frequency_cm-1": 729, "optical_frequencies_at_gamma_cm-1": [-52, 21, 65, 65, 65, 105, 105, 107, 129, 135, 135, 140, 140, 154, 154, 186, 186, 190, 190, 207, 221, 286, 286, 296, 296, 319, 346, 356, 356, 372, 372, 392, 404, 404, 404, 411, 411, 469, 475, 501, 501, 547, 547, 554, 593, 593, 607, 607, 649, 671, 729], "frequencies_at_zone_boundary_cm-1": {"M": [-45, 25, 46, 47, 52, 71, 95, 99, 106, 106, 109, 113, 123, 131, 136, 144, 145, 153, 183, 188, 190, 198, 201, 221, 266, 278, 294, 305, 313, 323, 369, 371, 386, 390, 392, 393, 399, 402, 410, 414, 482, 483, 512, 541, 544, 555, 593, 594, 597, 607, 615, 630, 660, 683], "A": [-17, -17, 43, 43, 43, 43, 46, 46, 118, 118, 127, 127, 127, 127, 144, 144, 144, 144, 188, 188, 188, 188, 212, 212, 291, 291, 291, 291, 334, 334, 364, 364, 364, 364, 398, 398, 409, 409, 409, 409, 471, 471, 526, 526, 526, 526, 590, 590, 602, 602, 602, 602, 713, 713], "L": [5, 5, 40, 40, 57, 57, 93, 93, 110, 110, 118, 118, 122, 122, 139, 139, 148, 148, 184, 184, 194, 194, 214, 214, 272, 272, 301, 301, 315, 315, 371, 371, 390, 390, 392, 392, 402, 402, 411, 411, 483, 483, 520, 520, 552, 552, 579, 579, 604, 604, 636, 636, 669, 669]}, "dispersion_cm-1": {"(ζ, 0, 0)": {"ζ = 0": [-52, 0, 0, 0, 21, 65, 65, 65, 105, 105, 107, 129, 135, 135, 140, 140, 154, 154, 186, 186, 190, 190, 207, 221, 286, 286, 296, 296, 319, 346, 356, 356, 372, 372, 391, 404, 404, 404, 411, 411, 469, 475, 501, 501, 547, 547, 554, 593, 593, 607, 607, 649, 671, 729], "ζ = 1/4*": [-40, -28, 35, 42, 59, 63, 75, 81, 104, 112, 114, 123, 123, 127, 135, 141, 150, 155, 184, 185, 195, 197, 205, 221, 276, 286, 291, 304, 315, 332, 358, 368, 372, 375, 399, 399, 401, 405, 407, 414, 474, 481, 513, 528, 534, 551, 570, 594, 596, 607, 615, 640, 654, 715], "ζ = 1/2": [-45, 25, 46, 47, 52, 71, 95, 99, 106, 106, 109, 113, 123, 131, 136, 144, 145, 153, 183, 188, 190, 198, 201, 221, 266, 278, 294, 305, 313, 323, 369, 371, 386, 390, 392, 393, 399, 402, 410, 414, 482, 483, 512, 541, 544, 555, 593, 594, 597, 607, 615, 630, 660, 683]}, "(ζ, ζ, 0)": {"ζ = 0": [-52, 0, 0, 0, 21, 65, 65, 65, 105, 105, 107, 129, 135, 135, 140, 140, 154, 154, 186, 186, 190, 190, 207, 221, 286, 286, 296, 296, 319, 346, 356, 356, 372, 372, 391, 404, 404, 404, 411, 411, 469, 475, 501, 501, 547, 547, 554, 593, 593, 607, 607, 649, 671, 729], "ζ = 1/3*": [16, 16, 47, 47, 65, 78, 98, 98, 103, 103, 110, 116, 122, 122, 137, 145, 145, 151, 187, 187, 190, 191, 213, 213, 272, 272, 302, 305, 311, 311, 375, 375, 388, 390, 390, 391, 398, 401, 414, 414, 485, 485, 517, 531, 531, 582, 586, 586, 603, 603, 625, 651, 651, 663], "ζ = 1/2": [-45, 25, 46, 47, 52, 71, 95, 99, 106, 106, 109, 113, 123, 131, 136, 144, 145, 153, 183, 188, 190, 198, 201, 221, 266, 278, 294, 305, 313, 323, 369, 371, 386, 390, 392, 393, 399, 402, 410, 414, 482, 483, 512, 541, 544, 555, 593, 594, 597, 607, 615, 630, 660, 683]}, "(0, 0, ζ)": {"ζ = 0": [-52, 0, 0, 0, 21, 65, 65, 65, 105, 105, 107, 129, 135, 135, 140, 140, 154, 154, 186, 186, 190, 190, 207, 221, 286, 286, 296, 296, 319, 346, 356, 356, 372, 372, 391, 404, 404, 404, 411, 411, 469, 475, 501, 501, 547, 547, 554, 593, 593, 607, 607, 649, 671, 729], "ζ = 1/4*": [-42, 19, 23, 23, 25, 58, 58, 60, 110, 113, 113, 126, 135, 135, 140, 140, 151, 151, 187, 187, 189, 189, 208, 218, 288, 288, 295, 295, 324, 342, 358, 358, 369, 369, 394, 402, 406, 406, 411, 411, 469, 473, 509, 509, 541, 541, 564, 596, 596, 605, 605, 623, 692, 725], "ζ = 1/2": [-17, -17, 43, 43, 43, 43, 46, 46, 118, 118, 127, 127, 127, 127, 144, 144, 144, 144, 188, 188, 188, 188, 212, 212, 291, 291, 291, 291, 334, 334, 364, 364, 364, 364, 398, 398, 409, 409, 409, 409, 471, 471, 526, 526, 526, 526, 590, 590, 602, 602, 602, 602, 713, 713]}}, "density_of_states": {"bin_width_cm-1": 40, "percent_of_modes": [3, 7, 10, 11, 7, 4, 3, 7, 2, 11, 8, 2, 4, 5, 5, 6, 2, 2, 0], "percent_imaginary": 2.5}, "mean_frequency_cm-1": null, "zero_point_energy_meV_per_atom": null, "vibrational_entropy_J_per_K_mol_atoms": null, "isochoric_heat_capacity_J_per_K_mol_atoms": null}, "ground_state": {"method": "r²SCAN", "program": "our DFT code", "energy_above_hull_meV_per_atom": 125, "magnetic_order": "ferromagnetic"}, "notes_on_the_results": {"notes": ["The imaginary modes weren't calculated again with more k-points, although too few can make one where the bands are steep.", "There are imaginary modes at 3 of the 4 wavevectors that were calculated. The lowest calculated mode is 52i cm⁻¹ at Γ. It has 37% of its kinetic energy on O, 34% on La and 20% on Ir. O moves furthest. So in r²SCAN the crystal would distort at 0 K, but that functional can invent such a mode in a magnetic metal. In our test it gave a stable ferromagnet (hcp Co) a mode of about 250i cm⁻¹ in two codes, where PBEsol has a real one at 266 cm⁻¹.", "The sums over the modes don't count as values, since they need every mode to be real. With every imaginary mode, which is 2.5% of all, taken as a real one of the same size, the sums over the zone give a mean frequency of 309 cm⁻¹, a zero-point energy of 57.4 meV per atom, and at 298 K an entropy of 25.3 and a heat capacity of 20.0 J/(K·mol of atoms). The lowest gap in the spectrum runs from 156 to 177 cm⁻¹.", "It's calculated as a metal, without LO–TO splitting, so if the real crystal has a gap, the top of each band of modes may be too low.", "The forces are those of its calculated ferromagnetic order at 0 K."]}, "run_times": {"this_property": ["Our DFT code, r²SCAN single point, 48 runs (spin-polarised): from 11 s (18 atoms, 192 k-points) to 4.9 min (36 atoms, 96 k-points) on 16 vCPUs, summing to 74 min.", "phonopy, phonon spectrum and thermal properties from given force constants (18 atoms): 2 s on 4 vCPUs (AMD EPYC).", "phonopy, phonon density of states from given force constants (18 atoms): 2 s on 4 vCPUs (AMD EPYC).", "phonopy, phonon dispersion from given force constants (18 atoms): 1 s on 4 vCPUs (AMD EPYC).", "Together these used 20 vCPU-hours."]}}